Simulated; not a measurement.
{"formula": "MgRuRhSi", "space_group": "F-43m", "property": "orbital make-up of the electronic states", "method": {"name": "r²SCAN, with Löwdin's projections of the states", "program": "our DFT code", "known_error": "In our tests on 61 crystals, our DFT code and VASP agreed within 0.05 eV on a centre and 1 point on a share nine times in ten, but another choice of orbitals often changes a share by 10 to 60% of itself, and typically moves a centre by 0.1 eV, or by 0.3 for an early metal's d and 0.7 for a metal's p."}, "notes": ["Our DFT code projects the states on free atoms' orbitals, made orthogonal by Löwdin's method, and our own script averages over energy, so counts and shares are approximate.", "A shell's centre is the mean energy of the middle 80% of its filled states, over all its element's atoms, and its marks are the means around their 10% and 90% points. Its count includes its share of the bonds, so a formally empty shell has one too.", "Energies are from the Fermi level, and states are counted down to −12 eV, or −17 for Si 3p. A shell may have gaps between its marks, so its centre is a mean and needn't be a level. Weight in a distant band can pull a mark far out, and the centre too.", "Densities of states are of both spins, and are converged to about 5%, except beside narrow peaks and in dips. Those at the Fermi level are averaged over about 0.1 eV, so beside a steep edge they take in its tail.", "The rest of the states lies in shells that aren't named, such as most elements' outer s, or in no orbital, as between the atoms. Most metals' empty p shells aren't projected on, so their neighbours' counts and shares take in part of that weight."], "values": {"filled_shells": {"Ru 4d": {"electrons_per_atom": 7.8, "centre_eV": -2.14, "lower_mark_eV": -4.8, "upper_mark_eV": -0.6}, "Rh 4d": {"electrons_per_atom": 8.6, "centre_eV": -2.78, "lower_mark_eV": -5.0, "upper_mark_eV": -1.0}, "Si 3p": {"electrons_per_atom": 2.9, "centre_eV": -4.31, "lower_mark_eV": -6.1, "upper_mark_eV": -1.5}}, "states_at_the_fermi_level_per_eV_per_atom": 0.26, "mean_states_per_eV_per_atom_in_ranges_from_the_fermi_level": {"−1.5 to 0 eV": 0.99, "−0.3 to 0 eV": 0.32, "0 to 0.3 eV": 0.23, "0 to 1.5 eV": 0.19}, "shares_at_the_fermi_level_percent": {"Ru 4d": 48, "Rh 4d": 21, "Si 3p": 14, "the rest": 18}, "states_at_the_fermi_level_per_eV_per_atom_of_its_element": {"Ru 4d": 0.5, "Rh 4d": 0.21, "Si 3p": 0.15}}, "structure": {"cell": {"a": 5.941}, "sites": [["Mg", "4a", 0, 0, 0], ["Ru", "4c", 0.25, 0.25, 0.25], ["Rh", "4d", 0.75, 0.75, 0.75], ["Si", "4b", 0.5, 0.5, 0.5]], "relaxed_in": "r²SCAN", "starting_structure": "a calculated one from the Open Quantum Materials Database"}, "ground_state": {"method": "r²SCAN", "program": "our DFT code", "energy_above_hull_meV_per_atom": 16, "magnetic_order": "none"}, "notes_on_the_results": {"notes": ["Within 1.5 eV of the Fermi level the density of states, per eV and atom and averaged over about 0.1 eV, is highest (1.76) at −1.25 eV. It stays above half of that from −1.48 to −0.53 eV. Within 1.5 eV of the Fermi level it is lowest (0.12) at +0.95 eV."]}, "run_times": {"this_property": ["Our DFT code, r²SCAN single point with density of states (4 atoms, 10×10×10 k-mesh, 19×19×19 k-mesh for the density of states): 17 s on 4 vCPUs (AMD EPYC)."]}}